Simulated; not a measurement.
{"step": "Ir(C2H4)2(acac)* → Ir(C2H4)(acac)* + C2H4*", "covered_by": "CH3*, 10 in the cell, or 6.2 a nm²", "abbreviations": {"acac": "acetylacetonate, C5H7O2"}, "face": "Ir(111)", "about": "Part of a network of reactions for the thermal atomic layer deposition of Ir on itself. The slab was cut from the crystal at rev-vdW-DF2's lattice (a = 3.859 Å), and is 11.1 Å thick, with its lowest 67% of atoms held. In rev-vdW-DF2's tests of this slab with Cl, CO and an adatom, a finer k-mesh than the energies' moved an energy of adsorption by up to 0.02 eV (1.0%), a wider cell (where the site was the same) by 0.05 eV (2.3%), and more held layers by 0.06 eV (2.9%), where the percentages are of those energies' mean size.", "method": "Plane-wave PAW DFT in our DFT code. rev-vdW-DF2 made the structures and vibrations, from starts that learned potentials proposed, and r²SCAN+rVV10, optB88-vdW and RPBE are single points on those structures. optB88-vdW is close kin to rev-vdW-DF2, so their agreement shows little. RPBE has no dispersion, so it binds large fragments too weakly, to the slab and to each other. A star marks what is adsorbed. Energies are electronic, with no zero-point energy unless they say so. PET-MAD ran with D3 dispersion. The slab is Ir150, with its lowest 100 atoms held, in a cell of 1.61 nm² by 32.5 Å, with a dipole correction. Its k-mesh is 2×2 shifted for structures and 3×3 shifted for energies, which are extrapolated from a Gaussian smearing of 0.2 eV. Each energy had a search for lower electronic states. rev-vdW-DF2's also tested for a magnet, and the other methods have spin only where it found one. In a bond or a structure the slab's atoms are marked (s) and the layer's (l), and z is from the slab's highest atom under the layer alone. Atoms count as bonded within 1.22 times the sum of their covalent radii plus 0.1 Å, and hollows of different stacking aren't told apart. Wavenumbers are with the slab held still, so by the reduced mass the stretch of a bond to one of its atoms is too low, by up to about half where that atom is much the lighter. The layer is held still too, so the stretch of a heavy atom's bond to one of its light atoms can be several times too low. The layer's copies are spectators, and whatever the equation names is added to them. Every structure has that same count, which stay whole on the slab but are arranged anew, and its energy is taken against the layer alone, as its own search arranged it, which needn't be the lowest way. What is added can squeeze the spectators into the rest of a small cell, which can cost more than on a wide face at this coverage. Only a metal atom that is added, bare or in a complex, may bond to spectators, and not if one of its ligands is their like. Any other bond to one counts as another species, and so as another step. Whether such a layer would form, or last at a process's temperature, isn't tested here. Each reactant and product is at its lowest found, in a cell of its own with the whole layer. But Ir(C2H4)2(acac)* was sought by landing the free molecule, so a lower form may lie behind a barrier. A path may pass through such a form, and the values still count from the given one.", "the_layer_alone_in_rev-vdW-DF2": {"copies_by_their_bonds": {"C to 1 Ir": 10}}, "search": "The learned potential PET-MAD began 32 scans, tried tops in 128 further arrangements of the spectators, and refined the lowest. DFT tried 2 of its lowest paths, and a lower one may exist. Moves between sites, of the spectators too, are taken to be faster than the step.", "known_errors": ["Against 15 barriers of small molecules on Ru, Rh, Ir and NiAl, derived from measurements (three are those of functionals that match molecular beams, one of them RPBE), the mean absolute error was 0.41 eV (46% of the mean size) in rev-vdW-DF2, 0.50 (55%) in r²SCAN+rVV10, 0.35 (39%) in optB88-vdW and 0.16 (18%) in RPBE. On average rev-vdW-DF2 put the 7 from the gas 0.56 eV (77%) too low, the 5 splittings on the surface 0.29 eV (31%) too low and the 3 recombinations 0.28 eV (22%) too high. In rev-vdW-DF2, 29 differences between them of over 0.2 eV (0.87 on average) were 58% off, and 86% had the right sign. So rev-vdW-DF2 missed our pass mark (0.2 eV and 25%, with differences under 50% off and 85% right in sign). RPBE met it. Trends between faces are barely tested. No measured case had a halogen, a precursor or a large ligand, or was on Mo or a silicide.", "In all 26 whole reactions that were checked against tabulated enthalpies (of metal halides, carbonyls and RuO₄), all four methods put the way from the gaseous precursor to the film too far uphill, by a mean 1.6 to 1.9 eV a molecule (47% to 57% of the mean size). Their spread doesn't show this error, and how it's shared among the steps is unknown.", "That check is of clean faces. Among spectators only two values were checked, water's binding among O on Ru and CO's barrier to burning among O on Rh (with 0.44 of a layer, against the measured 0.5), and the mean absolute error was 0.18 eV (20% of the mean size) in rev-vdW-DF2, 0.33 (37%) in r²SCAN+rVV10, 0.18 (21%) in optB88-vdW and 0.27 (30%) in RPBE. These are too few for a pass.", "A lower arrangement may exist. A fragment that is no step's reactant has seldom had such a start.", "Of 161 random states and tops on covered faces, a search twice as long from another seed found one lower by over 0.1 eV for 29 (18%), by 1.12 eV at most, and only a higher one for 25. It found one for 1 of the 2 that had none.", "In 14 random cases with no spin in the narrower cells, VASP's r²SCAN+rVV10 gave the saddles' heights over their two ends within 0.008 eV of this program's on average (1.0% of their mean size), and 0.04 eV at worst."], "outcome": "In DFT a rough band between a minimum of the reactants and one of the products showed no saddle above both, so the top is the highest minimum on it.", "top_above_the_reactants_eV": {"covered": {"rev-vdW-DF2": 1.61, "r²SCAN+rVV10": 1.06, "optB88-vdW": 1.95, "RPBE": 4.58, "range": "3.52 eV, 153% of their mean size (0.89 eV without RPBE)"}, "clean": {"rev-vdW-DF2": 0.41, "r²SCAN+rVV10": 0.39, "optB88-vdW": 0.46, "RPBE": 0.54}}, "top_above_the_free_molecule_eV": {"covered": {"rev-vdW-DF2": 0.89, "r²SCAN+rVV10": 0.2, "optB88-vdW": 0.97, "RPBE": 4.93, "range": "4.73 eV, 271% of their mean size (0.77 eV without RPBE)", "signs": "agree"}, "clean": {"rev-vdW-DF2": -2.07, "r²SCAN+rVV10": -2.67, "optB88-vdW": -2.02, "RPBE": 0.87}}, "rates": {"about": "By transition-state theory, at kT/h over the highest in free energy of the top and the two sides, with no tunnelling, diffusion or count of equivalent paths. Where two fragments meet, a constant is per site, and is to be multiplied by both coverages. The adsorbate's atoms vibrate harmonically on a rigid slab, with imaginary modes and those under 50 cm⁻¹ raised to that, which understates the entropy of what is loosely bound. They leave out the layer's own vibrations and the entropy of its arrangements. The products apart have no energy here, so no rise to them is counted.", "°C": [200, 300, 400], "forward": {"rev-vdW-DF2_zero_point_change_to_the_top_eV": -0.11, "rev-vdW-DF2_prefactor_over_the_top_at_300_°C_per_s": "4.5e+12", "log10_rate_constant_per_s": {"rev-vdW-DF2": [-3.5, -0.5, 1.5], "r²SCAN+rVV10": [2.4, 4.3, 5.6], "optB88-vdW": [-7.1, -3.5, -1.0], "RPBE": [-35.1, -26.6, -20.7], "range": [37.5, 30.9, 26.3], "range_without_RPBE": [9.5, 7.8, 6.6]}}, "from_the_gas": {"about": "Of an ideal gas that is trapped at every collision, and then either leaves or takes this step, on 15 sites a nm². It assumes a free way to where the path begins, which may be a ready hole in the layer, so the real chance may be orders of magnitude lower.", "collisions_per_site_and_s_at_10_Pa": [4300.0, 3900.0, 3600.0], "log10_chance_per_collision_if_the_way_in_is_free": {"rev-vdW-DF2": [-14.7, -13.0, -11.6], "r²SCAN+rVV10": [-7.5, -6.9, -6.5], "optB88-vdW": [-15.6, -13.7, -12.3], "RPBE": [-57.8, -48.5, -41.9], "range": [50.3, 41.6, 35.4], "range_without_RPBE": [8.1, 6.8, 5.8]}}}, "in_rev-vdW-DF2": {"apart": {"Ir(C2H4)2(acac)*": "it lies clear of the slab"}, "along_the_path": {"before": {"eV_against_the_top_on_the_structures_mesh": -0.65, "parting_Ir1–C5_Å": 2.17, "bonded": "Ir to 2 Ir; C to 1 Ir (×2); O to 1 Ir"}, "top": {"eV_against_the_top_on_the_structures_mesh": 0.0, "parting_Ir1–C5_Å": 3.25, "bonded": "Ir to 3 Ir; C to 1 Ir (×2); O to 1 Ir"}, "after": {"eV_against_the_top_on_the_structures_mesh": 0.0, "parting_Ir1–C5_Å": 3.25, "bonded": "Ir to 3 Ir; C to 1 Ir (×2); O to 1 Ir"}}, "at_the_top": {"bonds_to_the_slab_Å": {"Ir1–Ir(s)": [2.57, 2.83, 3.02], "C18–Ir(s)": [2.19], "O19–Ir(s)": [2.04], "C20–Ir(s)": [2.2]}, "own_bonds_Å": {"C2–C5": 1.33, "Ir1–C8": 2.12, "Ir1–C11": 2.12, "C8–C11": 1.4, "C14–C18": 1.52, "Ir1–O19": 2.15, "C18–O19": 1.45, "C18–C20": 1.53, "C20–C22": 1.46, "C22–C23": 1.5, "Ir1–O27": 2.12, "C22–O27": 1.26}, "bader_charge_e": -0.28, "bader_charges_e": {"Ir1": 0.57, "C2": -0.04, "C5": -0.06, "C8": -0.1, "C11": -0.09, "C14": 0.03, "C18": 0.34, "O19": -0.95, "C20": -0.11, "C22": 0.8, "C23": 0.01, "O27": -1.07}, "work_function_eV": {"the_layer_alone": 4.96, "with_it": 4.21}, "wavenumbers_cm-1": "35 53 62 69 75 82 103 115 119 133 151 162 170 178 189 211 224 249 255 281 285 294 387 432 443 457 511 550 574 625 680 743 745 807 813 844 896 908 928 938 961 964 972 993 1012 1026 1029 1058 1109 1179 1181 1201 1237 1295 1332 1334 1340 1394 1398 1415 1421 1425 1433 1469 1494 1621 2911 2915 2932 2959 2961 3002 3005 3006 3037 3051 3054 3054 3073 3095 3124", "to_the_nearest_spectators_Å": ["H21–H(l) 1.90", "H12–H(l) 2.01", "H16–H(l) 2.03"], "structure_Å": "Ir1 0.00 0.00 2.19; C2 1.33 -2.64 5.07; H3 2.38 -2.68 4.77; H4 1.12 -2.67 6.14; C5 0.35 -2.57 4.16; H6 -0.71 -2.53 4.45; H7 0.56 -2.55 3.09; C8 1.94 0.45 2.89; H9 2.17 -0.22 3.73; H10 2.71 0.48 2.11; C11 1.12 1.57 3.07; H12 1.23 2.43 2.40; H13 0.68 1.80 4.04; C14 -3.62 -1.63 3.17; H15 -4.67 -1.39 3.37; H16 -3.53 -2.71 3.03; H17 -3.03 -1.35 4.06; C18 -3.10 -0.87 1.96; O19 -1.71 -1.26 1.83; C20 -3.22 0.64 2.07; H21 -4.27 0.92 2.18; C22 -2.53 1.14 3.26; C23 -3.29 1.97 4.25; H24 -3.92 1.29 4.86; H25 -3.98 2.66 3.74; H26 -2.61 2.52 4.91; O27 -1.37 0.79 3.61; Ir(s) -1.37 -1.25 -0.19; Ir(s) 1.32 -1.17 -0.02; Ir(s) 0.00 1.17 -0.09; Ir(s) -4.05 -1.21 0.02; Ir(s) -2.77 1.21 -0.01; H(l) -5.87 -0.10 2.31; H(l) 3.13 3.12 2.46; H(l) -2.44 -3.87 1.78"}}, "notes": ["Ir(C2H4)2(acac)* is bound differently on the clean face (Ir to 3 Ir; C to 1 Ir (×2); O to 1 Ir), so the two faces' values are of unlike states.", "On the clean face, the reactants are still whole on both sides of the saddle, so it only changes how they're bound.", "In RPBE the reactant lies above the free molecule at this structure, so barriers and rates from that state mean little there."], "doubts": ["Some of these results are doubtful; see the notes after them."], "notes_on_the_results": {"doubts": ["On PET-MAD 23 of 112 starts of Ir(C2H4)2(acac)* on the clean face broke up, so it may split as it lands. Its state is only the lowest that stayed whole.", "Another path has a saddle in rev-vdW-DF2, at +0.59 eV from this top."]}, "run_times": ["a search for a fragment's layers with the learned potential PET-MAD (250 atoms): 11,348 s on 16 vCPUs (AMD EPYC).", "anneals by molecular dynamics, and relaxations with a learned potential, and not DFT (190 atoms): 142 s on one shared H100.", "relaxations with a learned potential, and not DFT (190 atoms): 3 s on one shared H100.", "rev-vdW-DF2 relaxation of a slab in our DFT code, 4 runs (190 atoms): 348 to 913 s each on 16 vCPUs (AMD EPYC, Intel Xeon).", "a run of our DFT code that needed more memory, 2 runs (190 atoms): 307 to 370 s each on 16 vCPUs (AMD EPYC).", "rev-vdW-DF2 single point on a slab in our DFT code, with a search for lower electronic states, 3 runs (190 to 217 atoms): 1,643 to 1,786 s each on 32 vCPUs (AMD EPYC, Intel Xeon).", "a search for a fragment's poses with the learned potential PET-MAD (177 atoms): 3,212 s on 16 vCPUs (AMD EPYC).", "a search for a step's saddles with the learned potential PET-MAD, 2 runs (177 to 217 atoms): 5,527 to 7,643 s each on 16 vCPUs (AMD EPYC).", "a search for a fragment's poses among spectators with the learned potential PET-MAD (217 atoms): 2,975 s on 16 vCPUs (AMD EPYC).", "rev-vdW-DF2 search for a saddle and its ends in our DFT code, with the learned potential PET-MAD choosing the steps (217 atoms): 8,601 s on 16 vCPUs (AMD EPYC).", "r²SCAN+rVV10 single point on a slab in our DFT code, with a search for lower electronic states (190 atoms): 1,022 s on 16 vCPUs (AMD EPYC).", "optB88-vdW single point on a slab in our DFT code, with a search for lower electronic states (190 atoms): 299 s on 16 vCPUs (AMD EPYC).", "RPBE single point on a slab in our DFT code, with a search for lower electronic states (190 atoms): 276 s on 16 vCPUs (AMD EPYC).", "rev-vdW-DF2 single point on a slab in our DFT code, with a search for lower electronic states (190 atoms): 237 s on 16 vCPUs (Intel Xeon).", "r²SCAN+rVV10 single point on a slab in our DFT code, with a search for lower electronic states (217 atoms): 406 s on 32 vCPUs (AMD EPYC).", "optB88-vdW single point on a slab in our DFT code, with a search for lower electronic states (217 atoms): 340 s on 32 vCPUs (Intel Xeon).", "RPBE single point on a slab in our DFT code, with a search for lower electronic states (217 atoms): 118 s on 32 vCPUs (AMD EPYC).", "rev-vdW-DF2 force constants of an adsorbate by finite differences in our DFT code, 5 runs (217 atoms): 1,875 to 5,391 s each on 16 vCPUs (AMD EPYC, Intel Xeon)."]}